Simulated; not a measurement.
{"material": "amorphous B₀.₉Sc₀.₁O₁.₂₉N₀.₁₄ on 4H-SiC", "family": "amorphous insulators on GaN and silicon carbide", "design": {"channel": "4H-SiC", "host": "B", "guest": "Sc", "share": 0.1, "nitrogen": 0.1}, "what": "one cell of amorphous B₀.₉Sc₀.₁O₁.₂₉N₀.₁₄", "formula": "Sc5B49N8O69", "method": "Quenched from the melt with the learned potential PET-MAD, which also gave the vibrations, and relaxed with its cell in r²SCAN (our DFT code). The gap with vibrations is from one snapshot, so its difference from the gap at rest is noisy. A gap is at Γ. It passes over one filled level for every 20 anions, and up to as many empty ones that are spread over fewer than ten atoms. The optical permittivity is from r²SCAN in VASP.", "check_against_measurements": {"summary": "Barriers for holes were compared with 18 photoemission values from three groups, mostly of simple oxides on GaN. A change of insulator within one group's values was 0.63 eV off, against 1.03 eV for predicting no change, but among the metal oxides alone it was hardly better than predicting no change. Barriers for electrons failed the same check (1.6 eV off, no better than no change), and oxynitrides, the interface's own dipole and the other properties are unchecked.", "properties": {"barrier for holes": {"bar": "missed, with an error in a change of 0.63 eV, where 0.5 was allowed and predicting no change gives 1.03", "least_change_taken_as_resolved": "0.65 eV"}}, "failed": {"barrier for electrons": "an error in a change of 1.63 eV, against a bar of 0.50 and 1.60 for predicting no change"}}, "known_limit": "Against 12 measured cases on GaN and SiC, ten of this method's conduction edges were within about 0.8 eV, as often high as low. MgO's was about 3 eV too low, and that of an oxide of Al and Ti 1.5 eV too high. So a change in the barrier for electrons between insulators was no better than predicting none.", "caveats": ["By our own rule, a cell is partly crystallised if its cations' strongest Bragg peak is over half a perfect crystal's. Glassy ones have 0.15 to 0.4 of it, and some lie between.", "The hybrid's gaps of these glasses can miss those of real films by about 2 eV either way. Silica's is 9.9 eV against a measured 8.9 (Afanas'ev and Stesmans, 2000), and MgO's barriers on GaN are 2.3 eV for holes and 0.1 for electrons, against a measured 1.2 and 2.8 (Supardan and colleagues, 2019)."], "quench_ps": 13.8, "partly_crystallised": false, "density_g_cm3": 1.834, "optical_permittivity_zz": 2.271, "gap_ev": {"r2scan": 4.997, "hse06": 6.321, "dielectric_dependent_pbe0": 9.159, "dielectric_dependent_pbe0_with_vibrations": 8.725}, "cations": {"B": {"anions_around": 2.959, "median_bond_angstrom": 1.372}, "Sc": {"anions_around": 5.6, "median_bond_angstrom": 2.127}}, "largest_force_left_ev_angstrom": 0.044, "structure_from_learned_potential": {"lattice_angstrom": [[12.228, 0.0, 0.0], [0.0, 12.228, 0.0], [0.0, 0.0, 12.228]], "sites_fractional": [["O", 0.9541, 0.7908, 0.9973], ["Sc", 0.6992, 0.6532, 0.886], ["O", 0.7954, 0.8486, 0.3835], ["O", 0.7771, 0.3368, 0.6959], ["B", 0.7508, 0.8901, 0.0438], ["N", 0.9634, 0.0754, 0.8968], ["B", 0.1251, 0.1516, 0.5164], ["O", 0.2235, 0.6196, 0.5106], ["B", 0.134, 0.4091, 0.5314], ["O", 0.8018, 0.3886, 0.8779], ["O", 0.4685, 0.8349, 0.0633], ["Sc", 0.835, 0.6953, 0.3062], ["O", 0.4338, 0.9783, 0.8411], ["N", 0.6733, 0.9859, 0.4542], ["B", 0.5953, 0.297, 0.4859], ["Sc", 0.0025, 0.2142, 0.0128], ["N", 0.5659, 0.2364, 0.2299], ["O", 0.6759, 0.6702, 0.3073], ["O", 0.9124, 0.2546, 0.4646], ["B", 0.6542, 0.0871, 0.4471], ["O", 0.0797, 0.1084, 0.1316], ["B", 0.2481, 0.7067, 0.5757], ["O", 0.7271, 0.1218, 0.2171], ["B", 0.8643, 0.0759, 0.8282], ["O", 0.6063, 0.5837, 0.6037], ["O", 0.4165, 0.2534, 0.0974], ["B", 0.6944, 0.8759, 0.4274], ["B", 0.1917, 0.1378, 0.1573], ["B", 0.4372, 0.7273, 0.0637], ["O", 0.3537, 0.5906, 0.8372], ["O", 0.5185, 0.6498, 0.0607], ["B", 0.3158, 0.2558, 0.049], ["O", 0.0104, 0.6938, 0.5568], ["B", 0.4576, 0.0487, 0.9249], ["B", 0.383, 0.7929, 0.6932], ["B", 0.063, 0.7906, 0.5798], ["O", 0.2066, 0.4396, 0.4455], ["O", 0.7703, 0.7788, 0.0432], ["B", 0.926, 0.1763, 0.5429], ["B", 0.5925, 0.1878, 0.9663], ["O", 0.6202, 0.1393, 0.0619], ["B", 0.878, 0.7454, 0.0717], ["B", 0.8506, 0.35, 0.1082], ["B", 0.3611, 0.9821, 0.7578], ["O", 0.7422, 0.7989, 0.8205], ["B", 0.7658, 0.4203, 0.7743], ["O", 0.1083, 0.0097, 0.6976], ["O", 0.2919, 0.3397, 0.9803], ["N", 0.0105, 0.8949, 0.5659], ["B", 0.0614, 0.811, 0.9889], ["O", 0.9648, 0.3795, 0.3302], ["O", 0.3558, 0.3241, 0.5927], ["O", 0.587, 0.363, 0.3928], ["O", 0.6117, 0.5046, 0.1541], ["B", 0.2038, 0.0633, 0.6742], ["O", 0.3393, 0.5503, 0.3664], ["B", 0.1923, 0.3755, 0.9393], ["B", 0.7932, 0.0498, 0.164], ["B", 0.452, 0.2699, 0.2036], ["B", 0.6266, 0.5624, 0.7103], ["B", 0.5244, 0.5654, 0.5291], ["B", 0.5343, 0.584, 0.1526], ["B", 0.8134, 0.2314, 0.7076], ["O", 0.955, 0.3271, 0.1442], ["O", 0.8983, 0.0841, 0.1382], ["Sc", 0.2365, 0.2873, 0.3285], ["B", 0.3917, 0.9153, 0.0481], ["O", 0.2821, 0.8894, 0.0502], ["O", 0.3283, 0.7002, 0.0583], ["O", 0.4467, 0.487, 0.5561], ["O", 0.7606, 0.9459, 0.1407], ["O", 0.1388, 0.2329, 0.4462], ["B", 0.5993, 0.2634, 0.3382], ["O", 0.6506, 0.2754, 0.926], ["O", 0.4386, 0.7539, 0.7824], ["O", 0.2874, 0.0647, 0.7493], ["O", 0.6167, 0.7954, 0.4449], ["B", 0.4426, 0.5869, 0.3441], ["B", 0.7086, 0.5025, 0.0977], ["Sc", 0.9469, 0.914, 0.4093], ["O", 0.8251, 0.2741, 0.0254], ["O", 0.2328, 0.1386, 0.2553], ["N", 0.5213, 0.6188, 0.4261], ["O", 0.5487, 0.5977, 0.7944], ["B", 0.9673, 0.6814, 0.454], ["O", 0.5143, 0.142, 0.9017], ["O", 0.8201, 0.1791, 0.8091], ["B", 0.2519, 0.7808, 0.0471], ["O", 0.5492, 0.3196, 0.5829], ["B", 0.9949, 0.0599, 0.1943], ["O", 0.3522, 0.7164, 0.6167], ["O", 0.0967, 0.3204, 0.9483], ["B", 0.295, 0.4954, 0.8273], ["O", 0.0248, 0.4027, 0.5175], ["O", 0.9013, 0.6859, 0.1567], ["O", 0.8965, 0.6044, 0.4231], ["B", 0.4524, 0.3784, 0.5786], ["N", 0.6331, 0.1966, 0.4338], ["B", 0.7564, 0.3087, 0.9376], ["O", 0.2152, 0.1175, 0.5778], ["N", 0.7231, 0.5272, 0.7617], ["B", 0.4439, 0.6435, 0.8002], ["O", 0.7319, 0.5625, 0.0102], ["O", 0.2025, 0.4756, 0.8865], ["B", 0.972, 0.3446, 0.4365], ["O", 0.1274, 0.3467, 0.2236], ["O", 0.7862, 0.43, 0.1418], ["N", 0.0177, 0.1004, 0.5419], ["O", 0.3891, 0.3117, 0.282], ["O", 0.9901, 0.7638, 0.3754], ["O", 0.0025, 0.0032, 0.2842], ["O", 0.7291, 0.9454, 0.9505], ["O", 0.3584, 0.9, 0.6814], ["O", 0.1767, 0.3942, 0.6344], ["B", 0.7623, 0.9021, 0.8486], ["B", 0.2841, 0.3788, 0.6597], ["O", 0.2378, 0.1754, 0.0613], ["B", 0.0398, 0.9975, 0.6057], ["B", 0.2621, 0.5393, 0.4439], ["O", 0.1446, 0.7528, 0.0309], ["B", 0.0207, 0.3555, 0.2378], ["O", 0.4618, 0.6, 0.2346], ["O", 0.0877, 0.9056, 0.924], ["O", 0.1729, 0.7825, 0.6069], ["B", 0.635, 0.1655, 0.1685], ["O", 0.8479, 0.1672, 0.6232], ["O", 0.4266, 0.0192, 0.0279], ["B", 0.0262, 0.9881, 0.9041], ["O", 0.3304, 0.4206, 0.7519], ["B", 0.6107, 0.6959, 0.3906], ["O", 0.8194, 0.9812, 0.7883]]}, "structure_after_r2scan": {"lattice_angstrom": [[12.442, -0.318, 0.099], [-0.318, 11.23, 0.112], [0.099, 0.112, 12.778]], "sites_fractional": [["O", 0.9609, 0.7901, 0.0555], ["Sc", 0.719, 0.6131, 0.869], ["O", 0.8075, 0.8187, 0.3949], ["O", 0.7804, 0.3236, 0.6911], ["B", 0.7665, 0.8846, 0.0955], ["N", 0.9782, 0.1056, 0.9336], ["B", 0.1091, 0.1161, 0.5067], ["O", 0.2254, 0.613, 0.4979], ["B", 0.1429, 0.394, 0.5368], ["O", 0.8179, 0.4326, 0.8488], ["O", 0.465, 0.8511, 0.9899], ["Sc", 0.8391, 0.6481, 0.3348], ["O", 0.4603, 0.0534, 0.7504], ["N", 0.723, 0.002, 0.4241], ["B", 0.5646, 0.2885, 0.4622], ["Sc", 0.0291, 0.2463, 0.0542], ["N", 0.5402, 0.2337, 0.2141], ["O", 0.6819, 0.6352, 0.3323], ["O", 0.9027, 0.2327, 0.4735], ["B", 0.6741, 0.0987, 0.4167], ["O", 0.0697, 0.0696, 0.1353], ["B", 0.2473, 0.6972, 0.5709], ["O", 0.7219, 0.1694, 0.1911], ["B", 0.8897, 0.0887, 0.8603], ["O", 0.5843, 0.6037, 0.5935], ["O", 0.3967, 0.23, 0.0834], ["B", 0.7143, 0.8766, 0.4085], ["B", 0.1779, 0.1098, 0.151], ["B", 0.4374, 0.7466, 0.0445], ["O", 0.3778, 0.6379, 0.8353], ["O", 0.5162, 0.6715, 0.0656], ["B", 0.3001, 0.2531, 0.0414], ["O", 0.0123, 0.637, 0.5783], ["B", 0.4831, 0.0817, 0.8507], ["B", 0.3936, 0.8143, 0.654], ["B", 0.0584, 0.7481, 0.5989], ["O", 0.2107, 0.4139, 0.4475], ["O", 0.7874, 0.7711, 0.1249], ["B", 0.9167, 0.1483, 0.5505], ["B", 0.6196, 0.2033, 0.9509], ["O", 0.6041, 0.1554, 0.0478], ["B", 0.8898, 0.7268, 0.1266], ["B", 0.8423, 0.3772, 0.1132], ["B", 0.3658, 0.0156, 0.7074], ["O", 0.7764, 0.7771, 0.8667], ["B", 0.7678, 0.4245, 0.7478], ["O", 0.0862, 0.0013, 0.707], ["O", 0.2935, 0.3491, 0.9761], ["N", 0.0, 0.8526, 0.5887], ["B", 0.064, 0.8191, 0.0337], ["O", 0.9776, 0.3722, 0.3481], ["O", 0.355, 0.3099, 0.6339], ["O", 0.5265, 0.3546, 0.3785], ["O", 0.5888, 0.5089, 0.1579], ["B", 0.1831, 0.0499, 0.6717], ["O", 0.3334, 0.5421, 0.3562], ["B", 0.2034, 0.4121, 0.9515], ["B", 0.7866, 0.0762, 0.1818], ["B", 0.4294, 0.2607, 0.183], ["B", 0.6195, 0.5778, 0.6905], ["B", 0.5085, 0.5695, 0.5216], ["B", 0.5214, 0.6003, 0.1548], ["B", 0.8257, 0.2188, 0.7151], ["O", 0.9344, 0.3533, 0.1654], ["O", 0.8964, 0.1022, 0.1778], ["Sc", 0.2215, 0.2601, 0.3133], ["B", 0.391, 0.9375, 0.9813], ["O", 0.2892, 0.9166, 0.0246], ["O", 0.3319, 0.7201, 0.0738], ["O", 0.4354, 0.4766, 0.5502], ["O", 0.7444, 0.9629, 0.1736], ["O", 0.1258, 0.1866, 0.4237], ["B", 0.5675, 0.2645, 0.3185], ["O", 0.6832, 0.3047, 0.9298], ["O", 0.4656, 0.7899, 0.7307], ["O", 0.2705, 0.0605, 0.7359], ["O", 0.6175, 0.8114, 0.411], ["B", 0.4348, 0.5933, 0.3396], ["B", 0.6824, 0.4968, 0.1029], ["Sc", 0.9524, 0.8897, 0.4302], ["O", 0.854, 0.3371, 0.0116], ["O", 0.2305, 0.1044, 0.2379], ["N", 0.5075, 0.624, 0.421], ["O", 0.5623, 0.6233, 0.7811], ["B", 0.96, 0.631, 0.4841], ["O", 0.572, 0.1543, 0.8654], ["O", 0.8469, 0.1891, 0.8177], ["B", 0.2575, 0.8027, 0.0577], ["O", 0.5303, 0.2944, 0.562], ["B", 0.9856, 0.0398, 0.2099], ["O", 0.3523, 0.7196, 0.5988], ["O", 0.1027, 0.3741, 0.9787], ["B", 0.3092, 0.5385, 0.8289], ["O", 0.0367, 0.3692, 0.5282], ["O", 0.9126, 0.64, 0.1914], ["O", 0.882, 0.5506, 0.458], ["B", 0.4425, 0.3613, 0.5827], ["N", 0.6256, 0.2044, 0.4034], ["B", 0.7842, 0.3554, 0.9289], ["O", 0.1953, 0.0909, 0.57], ["N", 0.7104, 0.5235, 0.7243], ["B", 0.4668, 0.6822, 0.7805], ["O", 0.7053, 0.5423, 0.0075], ["O", 0.2269, 0.5188, 0.8991], ["B", 0.9739, 0.3251, 0.448], ["O", 0.0976, 0.3021, 0.2157], ["O", 0.7569, 0.4279, 0.1543], ["N", 0.0015, 0.0646, 0.5411], ["O", 0.3614, 0.3096, 0.2495], ["O", 0.9874, 0.721, 0.408], ["O", 0.9924, 0.9708, 0.2919], ["O", 0.7689, 0.9298, 0.9962], ["O", 0.364, 0.9265, 0.6346], ["O", 0.1849, 0.4, 0.635], ["B", 0.7983, 0.8883, 0.8983], ["B", 0.2858, 0.3913, 0.6731], ["O", 0.2061, 0.1811, 0.0605], ["B", 0.0231, 0.9675, 0.6206], ["B", 0.263, 0.5272, 0.436], ["O", 0.1509, 0.77, 0.0742], ["B", 0.0036, 0.3444, 0.2499], ["O", 0.4587, 0.6254, 0.2374], ["O", 0.0818, 0.9122, 0.9564], ["O", 0.1689, 0.7564, 0.619], ["B", 0.6213, 0.1844, 0.1498], ["O", 0.8549, 0.1413, 0.6402], ["O", 0.4151, 0.0413, 0.9304], ["B", 0.0315, 0.0078, 0.9455], ["O", 0.3256, 0.462, 0.7497], ["B", 0.6088, 0.6915, 0.3858], ["O", 0.8493, 0.9769, 0.8351]]}, "run_times": ["r²SCAN and HSE06 on the channel's crystal in our DFT code (8 atoms): 8 s on 16 vCPUs (Intel Xeon).", "melt, quench and vibrations of the glass with PET-MAD, 6 runs (131 atoms): 1,774 to 3,692 s each on 4 vCPUs (AMD EPYC, Intel Xeon).", "r²SCAN relaxation of the glass in our DFT code, 6 runs (131 atoms): 337 to 833 s each on 16 vCPUs (AMD EPYC, Intel Xeon).", "levels of the glass in our DFT code, once with HSE06 and twice with dielectric-dependent PBE0, 6 runs (131 atoms): 321 to 393 s each on 16 vCPUs (AMD EPYC, Intel Xeon).", "melt and quench of the insulator on the channel with PET-MAD, 10 runs (301 atoms): 750 to 4,580 s each on 16 vCPUs (AMD EPYC, Intel Xeon).", "r²SCAN relaxation of the stack in our DFT code, 10 runs (397 atoms): 184 to 503 s each on 16 vCPUs (AMD EPYC, Intel Xeon)."]}